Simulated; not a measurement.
{"formula": "K2BiNpS4", "space_group": "P2/m", "property": "orbital make-up of the electronic states", "method": {"name": "r²SCAN+rVV10, with Löwdin's projections of the states", "program": "our DFT code", "known_error": "In our tests on 61 crystals, our DFT code and VASP agreed within 0.05 eV on a centre and 1 point on a share nine times in ten, but another choice of orbitals often changes a share by 10 to 60% of itself, and typically moves a centre by 0.1 eV, or by 0.3 for an early metal's d and 0.7 for a metal's p."}, "notes": ["Our DFT code projects the states on free atoms' orbitals, made orthogonal by Löwdin's method, and our own script averages over energy, so counts and shares are approximate.", "A shell's centre is the mean energy of the middle 80% of its filled states, over all its element's atoms, and its marks are the means around their 10% and 90% points. Its count includes its share of the bonds, so a formally empty shell has one too.", "Energies are from the valence-band top, and states are counted down to −12 eV, or −17 for K 3p, Bi 6s, Bi 6p, Np 6d and S 3p. A shell may have gaps between its marks, so its centre is a mean and needn't be a level. Weight in a distant band can pull a mark far out, and the centre too.", "In reality the 5f states of Np are much changed by spin–orbit coupling and by correlation, which are left out, so their figures are only a rough guide.", "The shares of the highest filled and the lowest empty state are means over any states that are degenerate with them. Those within 0.3 eV can differ, since a flatter band nearby can outweigh that state.", "The rest of the states lies in shells that aren't named, such as most elements' outer s, or in no orbital, as between the atoms. Most metals' empty p shells aren't projected on, so their neighbours' counts and shares take in part of that weight.", "The d shell of Np is wide enough to take in part of the neighbours' states, so its weight in the filled states can be too high.", "These states are calculated without spin–orbit coupling, which would split Bi 6p, and could mix or swap the make-up of the band edges.", "The remaining notes are on the crystal's structure and ground state.", "A partly filled 5f shell has several states in r²SCAN, and a calculation can end in one that is up to 0.1 eV per atom above the lowest, with another gap and another ranking of the magnetic orders.", "The ground state's moments on neptunium are the spins alone, without the orbital moments that spin–orbit coupling brings. The real moments on neptunium, and their order, may be quite different, or they may vanish.", "r²SCAN puts the filled 5f levels of neptunium too high and the empty ones too low, so the real gap may be much wider than r²SCAN's.", "The ground state's two gaps alone don't show whether spin–orbit coupling has inverted the bands.", "With spin–orbit coupling a gap in r²SCAN+rVV10 is usually too narrow, unless the bands are inverted, so it needn't be nearer the real one than the gap without.", "r²SCAN+rVV10 can choose the wrong magnetic order, or give one to a crystal that really has none."], "structure": {"cell": {"a": 7.167, "b": 4.136, "c": 7.661, "beta": 108.08}, "sites": [["K", "1a", 0, 0, 0], ["K", "1e", 0.5, 0.5, 0], ["Bi", "1f", 0, 0.5, 0.5], ["Np", "1g", 0.5, 0, 0.5], ["S", "2m", 0.2392, 0, 0.7118], ["S", "2n", 0.2652, 0.5, 0.2894]], "relaxed_in": "r²SCAN+rVV10", "starting_structure": "a calculated one from the Alexandria database"}, "values": {"filled_shells": {"K 3p": {"electrons_per_atom": 6.0, "centre_eV": -14.39, "lower_mark_eV": -14.6, "upper_mark_eV": -14.0}, "Bi 6s": {"electrons_per_atom": 2.0, "centre_eV": -10.89, "lower_mark_eV": -14.1, "upper_mark_eV": -3.7}, "Bi 6p": {"electrons_per_atom": 2.1, "centre_eV": null, "lower_mark_eV": null, "upper_mark_eV": -3.6}, "Np 6d": {"electrons_per_atom": 1.9, "centre_eV": null, "lower_mark_eV": null, "upper_mark_eV": -2.4}, "Np 5f": {"electrons_per_atom": 4.2, "centre_eV": -0.39, "lower_mark_eV": -2.0, "upper_mark_eV": -0.1}, "S 3p": {"electrons_per_atom": 4.8, "centre_eV": -3.08, "lower_mark_eV": -4.6, "upper_mark_eV": -2.1}}, "shares_within_0.3_eV_of_the_valence_band_top_percent": {"Np 5f": 87, "S 3p": 10, "Bi 6p": 1, "Np 6d": 1, "the rest": 2}, "shares_within_0.3_eV_of_the_conduction_band_bottom_percent": {"Bi 6p": 53, "S 3p": 18, "Np 5f": 9, "Np 6d": 1, "the rest": 19}, "shares_of_the_highest_filled_state_percent": {"Np 5f": 84, "S 3p": 13, "Bi 6p": 1, "the rest": 2}, "shares_of_the_lowest_empty_state_percent": {"Bi 6p": 52, "S 3p": 16, "Np 5f": 10, "the rest": 21}}, "ground_state": {"method": "r²SCAN+rVV10", "program": "our DFT code", "energy_above_hull_meV_per_atom": 0, "magnetic_order": "antiferromagnetic"}, "notes_on_the_results": {"notes": ["Part of Bi 6p lies far down, among the s bands, which pull its lower mark down to −12.2 eV, and can pull its centre too, which comes out at −5.20 eV, so neither is given as a value.", "Part of Np 6d lies far down, among the s bands, which pull its lower mark down to −13.1 eV, and can pull its centre too, which comes out at −5.04 eV, so neither is given as a value.", "The highest energy at which K 3p holds most of the states is −14.10 eV, with no empty range between that and the next filled states."]}, "run_times": {"this_property": ["Our DFT code, r²SCAN+rVV10 single point with density of states (16 atoms, 84 k-points, 448-point k-mesh for the density of states, spin-polarised): 1.7 min on 16 vCPUs (Intel Xeon)."]}}